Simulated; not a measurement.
{"formula": "Cd2NiTeO6", "space_group": "P2_1/c", "property": "band gap", "method": {"name": "HSE06, without phonons or spin–orbit coupling, but for the values that name the coupling", "program": "dft", "known_error": "In our tests on 44 magnetic insulators of 3d metals, HSE06 missed the measured gap, mostly an edge of absorption, by 0.7 eV on average, and was usually too wide."}, "notes": ["Whether the gap is direct is judged in the zone of the magnetic cell, which is twice as large as the crystal's primitive cell and folds its bands.", "Excitations within a partly filled d shell can absorb light far below this gap.", "That is with the moments along c, and is only an estimate, since a magnet's band edges may be other states in the two methods.", "The remaining notes are on the crystal's structure and ground state.", "r²SCAN+U can choose the wrong magnetic order, or give one to a crystal that really has none."], "values": {"band_gap_eV": 2.87, "gap_type": "direct", "least_direct_gap_eV": 2.87, "band_gap_with_spin_orbit_eV": 2.87, "sizes_of_the_largest_moments_within_atomic_spheres_μB": {"Ni": 1.73}}, "structure": {"cell": {"a": 5.38, "b": 5.49, "c": 9.4, "beta": 124.59}, "sites": [["Cd", "4e", 0.2339, 0.0465, 0.747], ["Ni", "2a", 0, 0, 0], ["Te", "2d", 0.5, 0, 0.5], ["O", "4e", 0.1581, 0.194, 0.448], ["O", "4e", 0.2521, 0.7123, 0.4392], ["O", "4e", 0.368, 0.0434, 0.2615]], "relaxed_in": "r²SCAN+U (U = 2.4 eV on Ni)", "starting_structure": "a calculated one from the Alexandria database"}, "ground_state": {"method": "r²SCAN+U", "program": "dft", "energy_above_hull_meV_per_atom": 9, "band_gap_eV": 1.91, "band_gap_with_spin_orbit_eV": 1.91, "magnetic_order": "antiferromagnetic"}, "notes_on_the_results": {"notes": ["Spin–orbit coupling doesn't change the gap in r²SCAN+U on this structure, and so is taken not to change HSE06's."]}, "run_times": {"this_property": ["HSE06 single point (40 atoms, 16 k-points, spin-polarised): 32 s on 32 vCPUs (AMD EPYC)."]}}